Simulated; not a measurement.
{"formula": "MgSn3Cl8", "space_group": "C222", "property": "orbital make-up of the electronic states", "method": {"name": "r²SCAN+rVV10, with Löwdin's projections of the states", "program": "our DFT code", "known_error": "In our tests on 61 crystals, our DFT code and VASP agreed within 0.05 eV on a centre and 1 point on a share nine times in ten, but another choice of orbitals often changes a share by 10 to 60% of itself, and typically moves a centre by 0.1 eV, or by 0.3 for an early metal's d and 0.7 for a metal's p."}, "notes": ["Our DFT code projects the states on free atoms' orbitals, made orthogonal by Löwdin's method, and our own script averages over energy, so counts and shares are approximate.", "A shell's centre is the mean energy of the middle 80% of its filled states, over all its element's atoms, and its marks are the means around their 10% and 90% points. Its count includes its share of the bonds, so a formally empty shell has one too.", "Energies are from the valence-band top, and states are counted down to −17 eV. A shell may have gaps between its marks, so its centre is a mean and needn't be a level. Weight in a distant band can pull a mark far out, and the centre too.", "The shares of the highest filled and the lowest empty state are means over any states that are degenerate with them. Those within 0.3 eV can differ, since a flatter band nearby can outweigh that state.", "The rest of the states lies in shells that aren't named, such as most elements' outer s, or in no orbital, as between the atoms. Most metals' empty p shells aren't projected on, so their neighbours' counts and shares take in part of that weight.", "These states are calculated without spin–orbit coupling, which would split Sn 5p.", "The remaining notes are on the crystal's structure and ground state.", "The gap of a halide in r²SCAN+rVV10 is typically 25 to 35% too narrow, by our tests.", "With spin–orbit coupling a gap in r²SCAN+rVV10 is usually too narrow, so it needn't be nearer the real one than the gap without."], "values": {"filled_shells": {"Sn 5s": {"electrons_per_atom": 2.0, "centre_eV": -5.36, "lower_mark_eV": -8.4, "upper_mark_eV": -1.0}, "Sn 5p": {"electrons_per_atom": 1.3, "centre_eV": null, "lower_mark_eV": null, "upper_mark_eV": -3.1}, "Cl 3p": {"electrons_per_atom": 5.5, "centre_eV": -3.53, "lower_mark_eV": -5.3, "upper_mark_eV": -2.2}}, "shares_within_0.3_eV_of_the_valence_band_top_percent": {"Cl 3p": 55, "Sn 5s": 39, "Sn 5p": 3, "the rest": 2}, "shares_within_0.3_eV_of_the_conduction_band_bottom_percent": {"Sn 5p": 80, "Cl 3p": 6, "the rest": 13}, "shares_of_the_highest_filled_state_percent": {"Cl 3p": 58, "Sn 5s": 41, "the rest": 1}, "shares_of_the_lowest_empty_state_percent": {"Sn 5p": 82, "Cl 3p": 4, "the rest": 14}}, "structure": {"cell": {"a": 7.773, "b": 11.45, "c": 8.039}, "sites": [["Mg", "2a", 0, 0, 0], ["Sn", "2d", 0, 0, 0.5], ["Sn", "4k", 0.25, 0.25, 0.2434], ["Cl", "4g", 0, 0.2195, 0], ["Cl", "4h", 0, 0.2483, 0.5], ["Cl", "8l", 0.2302, 0.0026, 0.222]], "relaxed_in": "r²SCAN+rVV10", "starting_structure": "a calculated one from the Alexandria database"}, "ground_state": {"method": "r²SCAN+rVV10", "program": "our DFT code", "energy_above_hull_meV_per_atom": 89, "magnetic_order": "none"}, "notes_on_the_results": {"notes": ["Part of Sn 5p lies far down, among the s bands, which pull its lower mark down to −15.8 eV, and can pull its centre too, which comes out at −6.03 eV, so neither is given as a value."]}, "run_times": {"this_property": ["Our DFT code, r²SCAN+rVV10 single point with density of states (12 atoms, 48 k-points, 567-point k-mesh for the density of states): 51 s on 16 vCPUs (Intel Xeon)."]}}